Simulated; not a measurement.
{"formula": "La4Pt3Au5", "space_group": "Pm", "property": "Mössbauer parameters", "of": {"nucleus": "197Au"}, "method": {"name": "r²SCAN", "program": "dft", "known_error": "Those of linear gold(I) were 11 to 38% too small, and those of square-planar gold(III) up to 1.9 mm/s off, most of all where the measured one is near zero."}, "notes": ["Spin–orbit coupling is left out, which can move the gradients at and beside Pt and Au. In our tests it moved some heavy elements' by next to nothing, and Bi's in Bi₂Se₃ by over half.", "Where the asymmetry is near 1, the signs and Vzz's axis say little.", "The line was fitted to shifts from −1.47 to +2.45 mm/s, so one outside that range may be further off."], "values": {"sites": {"Au1": {"isomer_shift_mm_per_s": null, "quadrupole_splitting_mm_per_s": -1.29, "Vzz_1e21_V_per_m2": -11.9, "asymmetry": 0.4, "Vzz_axis": "along c"}, "Au2": {"isomer_shift_mm_per_s": null, "quadrupole_splitting_mm_per_s": -1.46, "Vzz_1e21_V_per_m2": -13.6, "asymmetry": 0.3, "Vzz_axis": "along c (towards a neighbouring Pt)"}, "Au3": {"isomer_shift_mm_per_s": null, "quadrupole_splitting_mm_per_s": -1.62, "Vzz_1e21_V_per_m2": -14.7, "asymmetry": 0.48, "Vzz_axis": "along c"}, "Au4": {"isomer_shift_mm_per_s": null, "quadrupole_splitting_mm_per_s": -0.83, "Vzz_1e21_V_per_m2": -7.51, "asymmetry": 0.5, "Vzz_axis": "at 20° to its shortest bond (to Au)"}, "Au5": {"isomer_shift_mm_per_s": null, "quadrupole_splitting_mm_per_s": 2.94, "Vzz_1e21_V_per_m2": 24.7, "asymmetry": 0.88, "Vzz_axis": "at 89° to its shortest bond (to Au)"}}}, "structure": {"cell": {"a": 7.454, "b": 4.183, "c": 8.835, "beta": 89.83}, "sites": [["La", "1a", 0, 0, 0], ["La", "1a", 0.483, 0, 0.8805], ["La", "1b", 0.1122, 0.5, 0.3816], ["La", "1b", 0.6076, 0.5, 0.48], ["Pt", "1a", 0.3244, 0, 0.5604], ["Pt", "1a", 0.8238, 0, 0.3073], ["Pt", "1b", 0.2823, 0.5, 0.0621], ["Au", "1a", 0.4196, 0, 0.2479], ["Au", "1a", 0.9233, 0, 0.6181], ["Au", "1b", 0.1877, 0.5, 0.7503], ["Au", "1b", 0.6848, 0.5, 0.1164], ["Au", "1b", 0.7865, 0.5, 0.8022]], "relaxed_in": "r²SCAN", "starting_structure": "a guess, made by putting other elements into another crystal's structure, and relaxing or resizing it with learned potentials"}, "ground_state": {"method": "r²SCAN", "program": "dft", "energy_above_hull_meV_per_atom": 1, "magnetic_order": "none"}, "notes_on_the_results": {"notes": ["The parameters are for atoms at rest. Velocities are for the γ ray of 77.3 keV. The splitting has the sign of eQVzz, for the ground level's tabulated quadrupole moment Q of +547 mb (Stone, IAEA, INDC(NDS)-0833, 2021). A site's number counts its element's sites in the structure's order.", "At Au1 the isomer shift comes out as +3.92 mm/s.", "At Au2 the isomer shift comes out as +3.66 mm/s.", "At Au3 the isomer shift comes out as +3.83 mm/s.", "At Au4 the isomer shift comes out as +3.97 mm/s.", "At Au5 the isomer shift comes out as +6.08 mm/s.", "By Löwdin's projections in the DFT code, Au2's d orbitals hold 9.69 electrons, and dxy + dx²−y² − (dxz + dyz)/2 − dz² is +0.01, with z along the axis of Vzz; Au3's d orbitals hold 9.67 electrons, and dxy + dx²−y² − (dxz + dyz)/2 − dz² is +0.01, with z along the axis of Vzz; Au5's d orbitals hold 9.63 electrons, and dxy + dx²−y² − (dxz + dyz)/2 − dz² is +0.02, with z along the axis of Vzz. These counts move charge from anions to cations, so they compare only between sites with like neighbours, and to about 0.03 electron. A positive imbalance makes Vzz more positive, but uneven p orbitals, which aren't counted, often outweigh it.", "The isomer shift is against a source in Pt, from the density at the nucleus by a straight line that is fitted to the measured shifts of 12 sites. It misses those by nearly a fifth of their range, so the shift isn't given as a value."]}, "run_times": {"this_property": ["r²SCAN single point with electric field gradients (12 atoms, 660 k-points): 2.0 min on 16 vCPUs (Intel Xeon).", "r²SCAN single point with electric field gradients on a coarser k-mesh as a check (12 atoms, 320 k-points): 2.3 min on 4 vCPUs (Intel Xeon).", "r²SCAN single point (12 atoms, 320 k-points): 53 s on 16 vCPUs (AMD EPYC).", "Together these used 55 vCPU-minutes."]}}